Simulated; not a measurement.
{"film": "amorphous In–Ga–Zn oxide (In:Ga:Zn = 1:3:6)", "defect": "an oxygen vacancy", "method": "Plane-wave PAW DFT in VASP 6.6.1, with the potentials In_d, Ga_d_GW, Zn, O and H, at 450 eV, in a periodic amorphous cell of about 72 metal atoms, made self-consistent at the one k-point (¼, ¼, ¼). Each run begins with a rough one in PBEsol, which in a charged cell gives a BRMIX warning, as it starts from neutral atoms. Every run is a single point at a structure that r²SCAN relaxed in our DFT code, in a cell that a learned potential had quenched. A defect's structure is a minimum from a search about one site. It needn't be the lowest there, nor its charge the stable one. The cell has one defect for about 100 O, and a uniform background cancels any charge. Its O are matched to the perfect film's by the least movement, which also names any vacant site, and a distance from the defect is from the nearest of that site and its H. r²SCAN and LAK are meta-GGAs, and HSE06 is a screened hybrid. A hyperfine coupling, as ESR or ENDOR sees it, is between the cell's one unpaired electron and a nucleus, with the atoms at rest, scalar relativity and no spin–orbit coupling. It has an isotropic (Fermi contact) part and a dipolar one, and its principal values include both. The core's polarisation is included for O, and left out for the metals. The nuclear g-factors are 5.586 for ¹H, −0.758 for ¹⁷O, 1.231 for ¹¹⁵In, 1.344 for ⁶⁹Ga and 0.350 for ⁶⁷Zn, from PySCF's table. An atom's spin is that within its own sphere, so the atoms' spins add up to less than one, and H's small sphere holds only about 37% of a neutral H atom's. The spread is the share of the atoms over which the spin lies, by the participation ratio of their spins' sizes. The pattern's standard deviation is that in field of all the ESR lines together, resolved splittings included, from the couplings of all the cell's In, Ga and H, taken as those isotopes, over all directions, at a g of 2 and in a much greater field. It isn't one line's width, and where one nucleus gives most of it, ESR may see separate lines. In, Ga and Zn count as bonded to O within 2.65, 2.35 and 2.5 Å, and to H within 2.45, 2.2 and 2.25, and H to O within 1.3.", "film's_making": "The film is modelled by 8 cubic, periodic and stoichiometric cells of 154 atoms, with no surface and no hydrogen of their own. A learned potential cooled each from a melt, at 10 K/ps from 1,900 to 700 K, at no pressure. r²SCAN relaxed the cells to zero pressure, though a cube keeps a shear stress of about 1 GPa, and aged them: it put a vacancy (neutral, and +2) or a proton at each O, or a hydride beside each metal atom, relaxed, undid that and relaxed again, and kept any form that was over 0.04 eV lower with no O–O or metal–metal bond. A wider search can still find lower ones. A sputtered or ALD film isn't made so, and its structure may differ.", "known_errors": "Such a form is almost never the stable one, and many sites have none. Of about 2,100, 99% lay over the mean of the two neighbouring charges in HSE06, and a neutral H atom by 1.7 to 3.2 eV. In eight small radicals in r²SCAN, each element's largest principal values were on average within 3% of those of PySCF with all electrons. In another, whose spin lies in a p orbital of O, r²SCAN's isotropic part there was 50% too large, and HSE06's 4%. At a Zn with spin in its d shell, the core's term that is left out can exceed the isotropic coupling. In six defects' cells in r²SCAN, four k-points moved the largest isotropic coupling by at most 3%, though in three the gap closed, so a larger cell, which wasn't tried, might not hold the electron so. LAK's and HSE06's values are at r²SCAN's structure, and would differ at their own. No second code has repeated a film.", "lab_check": "Against the largest principal values at ten nuclei, of interstitial Zn in ZnSe, H in CaF₂, muonium in MgO and the radicals ZnH, GaO and InO, HSE06's median miss was 5%, with eight within 30%, which passes our bars of 15% and three quarters. r²SCAN's was 5%, and LAK's 6%. But the only Ga and In among them, in GaO and InO, were 46 and 68% too small in HSE06, 30 and 44% in r²SCAN, and 10 and 12% in LAK. We found no measured coupling of a vacancy, or in a film.", "series": "Hyperfine couplings: oxygen vacancies in amorphous In–Ga–Zn oxide (In:Ga:Zn = 1:3:6)", "cell": {"name": "cell 5, site 107", "atoms_with_no_defect": "In7 Ga21 Zn42 O84", "side_Å": 12.36, "film's_density_g/cm³": 5.44}, "charge": "+1", "metals_about_the_vacant_site_in_the_perfect_film": "Ga2Zn", "atoms_within_4_Å_of_the_defect_or_described_below,_by_their_numbers_in_this_cell,_xyz_in_Å": "the vacant site: 0.00 0.00 0.00; Ga 25: 0.52 -0.35 -0.93; O 145: 1.07 -0.92 0.77; Ga 13: -1.59 1.21 -0.75; Zn 31: 0.25 -0.10 2.39; O 88: 0.18 -1.69 -2.21; O 84: 1.30 0.73 -2.37; O 133: 2.30 1.65 0.26; O 151: -0.61 2.54 -1.60; Zn 42: 2.98 -0.11 0.73; O 91: -2.37 2.01 0.68; O 144: -2.90 0.27 -1.61; O 146: -1.35 0.93 2.90; O 119: 3.18 -0.99 -1.14; O 125: -0.52 -3.06 1.68; O 139: 1.45 1.44 2.93; Zn 30: 2.55 2.04 -1.59; Ga 8: 1.89 2.69 1.67; Zn 39: -3.08 0.70 2.05; O 122: -3.42 -1.00 1.24; Zn 57: 2.25 -0.85 -2.94; In 4: 1.53 -3.34 1.22; O 87: 0.34 3.69 1.29; Zn 49: -0.13 1.89 -3.51; In 3: -3.31 3.89 0.34", "about_this_form": ["A wider search in r²SCAN has since found a lower form at this site and charge."], "electrons": "one more than O²⁻, OH⁻, H⁻ and H₂ need", "spin's_spread": {"r²SCAN": 0.054, "LAK": 0.053, "HSE06": 0.047}, "atom_with_the_most_spin_in_its_sphere": {"r²SCAN": "Ga 25", "LAK": "Ga 25", "HSE06": "Ga 25"}, "nuclei,_which_are_any_H_and_the_atoms_with_the_most_spin_or_contact_density": [{"nucleus": "⁶⁹Ga of atom 25", "neighbours": "O at 1.87, 1.88 and 1.97 Å; nearest metal Ga at 2.63 Å", "from_the_defect_Å": 1.12, "in_the_perfect_film": "O at 1.83, 1.85, 1.90 and 1.91 Å; nearest metal Zn at 2.93 Å", "moved_from_there_Å": 0.77, "spin_in_s,_p_and_d": {"r²SCAN": "0.049 0.082 0.020", "LAK": "0.050 0.083 0.019", "HSE06": "0.054 0.088 0.021"}, "isotropic_coupling_MHz": {"r²SCAN": 914, "LAK": 929, "HSE06": 986}, "principal_values_MHz": {"r²SCAN": [850, 858, 1033], "LAK": [862, 868, 1059], "HSE06": [919, 925, 1114]}}, {"nucleus": "⁶⁹Ga of atom 13", "neighbours": "O at 1.82, 1.82 and 1.86 Å; nearest metal Ga at 2.63 Å", "from_the_defect_Å": 2.13, "in_the_perfect_film": "O at 1.83, 1.85, 1.86 and 1.89 Å; nearest metal Ga at 3.05 Å", "moved_from_there_Å": 0.33, "spin_in_s,_p_and_d": {"r²SCAN": "0.038 0.085 0.019", "LAK": "0.039 0.086 0.018", "HSE06": "0.041 0.092 0.020"}, "isotropic_coupling_MHz": {"r²SCAN": 693, "LAK": 701, "HSE06": 733}, "principal_values_MHz": {"r²SCAN": [629, 634, 816], "LAK": [633, 637, 832], "HSE06": [666, 670, 863]}}, {"nucleus": "¹⁷O of atom 145", "neighbours_(and_how_many_O_each_metal_has)": "Ga at 1.87 Å (3 O), Zn at 1.99 Å (4 O), Zn at 2.07 Å (4 O), In at 2.50 Å (6 O)", "from_the_defect_Å": 1.61, "in_the_perfect_film": "Zn at 1.95 Å (5 O), Zn at 1.95 Å (4 O), Zn at 2.00 Å (4 O), In at 2.16 Å (6 O)", "moved_from_there_Å": 1.44, "spin_in_s,_p_and_d": {"r²SCAN": "0.004 0.082 0.000", "LAK": "0.005 0.086 0.000", "HSE06": "0.005 0.080 0.000"}, "isotropic_coupling_MHz": {"r²SCAN": -37.8, "LAK": -41.3, "HSE06": -36.0}, "principal_values_MHz": {"r²SCAN": [-21.3, -21.7, -70.2], "LAK": [-25.4, -25.7, -72.7], "HSE06": [-19.8, -20.3, -68.0]}}, {"nucleus": "¹⁷O of atom 151", "neighbours_(and_how_many_O_each_metal_has)": "Ga at 1.85 Å (4 O), Ga at 1.86 Å (3 O), Zn at 2.07 Å (5 O)", "from_the_defect_Å": 3.06, "in_the_perfect_film": "Ga at 1.84 Å (4 O), Ga at 1.89 Å (4 O), Zn at 2.01 Å (5 O)", "moved_from_there_Å": 0.14, "spin_in_s,_p_and_d": {"r²SCAN": "0.004 0.081 0.000", "LAK": "0.004 0.080 0.000", "HSE06": "0.005 0.078 0.000"}, "isotropic_coupling_MHz": {"r²SCAN": -35.3, "LAK": -39.1, "HSE06": -34.4}, "principal_values_MHz": {"r²SCAN": [-18.9, -19.5, -67.6], "LAK": [-23.7, -24.5, -69.2], "HSE06": [-18.4, -18.8, -66.0]}}, {"nucleus": "¹¹⁵In of atom 3", "neighbours": "O at 2.07, 2.07, 2.12, 2.13 and 2.20 Å; nearest metal Zn at 3.18 Å", "from_the_defect_Å": 5.12, "in_the_perfect_film": "O at 2.06, 2.08, 2.11, 2.12 and 2.23 Å; nearest metal Zn at 3.19 Å", "moved_from_there_Å": 0.14, "spin_in_s,_p_and_d": {"r²SCAN": "0.001 0.001 0.001", "LAK": "0.001 0.001 0.001", "HSE06": "0.001 0.001 0.001"}, "isotropic_coupling_MHz": {"r²SCAN": 31.1, "LAK": 28.9, "HSE06": 28.2}, "principal_values_MHz": {"r²SCAN": [29.0, 29.8, 34.5], "LAK": [26.7, 27.3, 32.6], "HSE06": [26.3, 26.8, 31.5]}}, {"nucleus": "⁶⁷Zn of atom 31", "neighbours": "O at 1.97, 1.99, 2.00 and 2.03 Å; nearest metal Zn at 2.82 Å", "from_the_defect_Å": 2.4, "in_the_perfect_film": "O at 1.95, 1.97, 2.11, 2.16 and 2.36 Å; nearest metal Zn at 2.94 Å", "moved_from_there_Å": 0.12, "spin_in_s,_p_and_d": {"r²SCAN": "-0.002 -0.001 0.001", "LAK": "-0.002 -0.002 0.001", "HSE06": "-0.001 -0.001 0.001"}, "isotropic_coupling_MHz": {"r²SCAN": -6.4, "LAK": -7.2, "HSE06": -5.7}, "principal_values_MHz": {"r²SCAN": [-6.2, -6.5, -6.6], "LAK": [-6.9, -7.2, -7.4], "HSE06": [-5.5, -5.8, -5.9]}}], "ESR_pattern's_standard_deviation_mT": {"whole": {"r²SCAN": 46.2, "LAK": 46.9, "HSE06": 49.4}, "without_the_nucleus_that_adds_most": {"r²SCAN": 28.1, "LAK": 28.4, "HSE06": 29.7}}, "run_times": ["r²SCAN single point with spin, and hyperfine couplings, in VASP (153 atoms): 1,258 s on 16 vCPUs (Intel Xeon).", "LAK single point with spin, and hyperfine couplings, in VASP (153 atoms): 1,127 s on 16 vCPUs (Intel Xeon).", "HSE06 single point with spin, and hyperfine couplings, in VASP (153 atoms): 3,058 s on 32 vCPUs (AMD EPYC)."]}